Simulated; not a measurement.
{"formula": "K2CuF4", "space_group": "Cmce", "property": "lattice thermal conductivity", "of": {"temperature_K": 600}, "method": {"name": "the phonons' Boltzmann equation with three-phonon, four-phonon and isotope scattering but none by spins, and wave-like tunnelling between branches, on forces from r²SCAN", "program": "The DFT code, phono3py 4.13 and FourPhonon 1.3, with our own scripts for the force constants", "known_error": "In our tests near 300 K, some in PBEsol, crystals that were too anharmonic for this method or had imaginary modes came out at 0.3 to 4 times the measured value."}, "notes": ["The forces are those of the ferromagnetic state that was calculated, at 0 K. Heat that the spins carry is left out, and so is their scattering of phonons. That scattering would lower the lattice's part, above all where the spins are disordered. In our test at 300 K, MnF₂, MnO and MnTe, and NiO and Fe₂O₃ with a U, came out at 0.7 to 1.4 times their measured conductivities, but Cr₂O₃ at 3.4 times.", "An element's sites are numbered in the order in which the structure lists them.", "Wavevectors q are in the reciprocal axes of the conventional cell.", "The remaining notes are on the crystal's structure and ground state.", "r²SCAN can choose the wrong magnetic order, or give one to a crystal that really has none."], "caution": "Some of these results are doubtful; see the notes after them.", "structure": {"cell": {"a": 12.695, "b": 5.835, "c": 5.835}, "sites": [["K", "8d", 0.3584, 0, 0], ["Cu", "4a", 0, 0, 0], ["F", "8d", 0.1531, 0, 0], ["F", "8f", 0, 0.2304, 0.2304]], "relaxed_in": "r²SCAN", "starting_structure": "a measured one from the Crystallography Open Database"}, "values": {"conductivity_W_per_m_K": null}, "ground_state": {"method": "r²SCAN", "program": "dft", "energy_above_hull_meV_per_atom": 0, "magnetic_order": "ferromagnetic", "kind_of_order_is_decided_in_this_method": false}, "notes_on_the_results": {"notes": ["The conductivity isn't settled, since in displacements as large as thermal motion's at 600 K the cubic forces are 35.7% of the harmonic ones, and we trust force constants of the lattice at rest only up to 30%. The fitted force constants give no imaginary phonon.", "Its phonons' widths are on average 26.5% of their frequencies, counting none as over 100%, where we trust this perturbation theory only up to 8%. Without four-phonon scattering, whose calculated rates are unsure once they are so high, the mean width would be 11.4%. The solution itself came to 0.78 W/(m K), as a mean over directions. That and the figures below may be far off, and count as no values. In our tests, crystals that were too anharmonic mostly came out at 0.4 to 0.9 times their measured conductivities, but CuI at 4 times. The force constants were fitted to the forces in 100 randomly displaced supercells, with Born charges found by perturbation theory with PBEsol+U, on the crystal as relaxed in that, with a U of 7 eV on Cu.", "By direction, the solution came to 0.77 W/(m K) along a, 0.80 along b and 0.77 along c.", "The heat capacity is 2.61 MJ/(m³ K). In displacements as large as classical thermal motion's, the cubic forces are 36% of the harmonic ones. The strongest bonds set that figure, which says little of a loosely held atom. Over all the modes, most of which carry little heat, the phonons' widths are on average 26.5% of their frequencies, and would be 11.4% without four-phonon scattering. Four-phonon collisions make 37% of the scattering of those that carry the heat.", "Half of the heat is carried by phonons below 41 cm⁻¹, and nine tenths below 201, in a spectrum that reaches 519 and whose widest gap runs from 344 to 395. Half is carried by free paths of over 5.4 nm, in modes that hold 0.51% of the heat capacity. Half is carried by phonons that are faster than 2.2 km/s, and half by those that live longer than 2.0 ps. These medians follow whichever modes still carry the heat, so more scattering can raise them.", "By frequency, in steps of 50 cm⁻¹ from zero, the shares of the heat are 61, 19, 6, 4, 2, 2, 1, 0 and 4%, with 2% above 450. By branch, counted from the lowest at each wavevector, the first 6 carry 33, 25, 14, 2, 4 and 1%, and the other 36 together 21%.", "These are the 8 modes with the largest shares of the heat on this mesh of 486 wavevectors, each with its number of equivalent wavevectors, its frequency, speed and lifetime, and their joint share: branch 2 at q = (1/3, 0, 0), ×2, 18 cm⁻¹, 2.0 km/s, 25 ps, 4.4%; branch 1 at q = (1/3, 0, 0), ×2, 18 cm⁻¹, 1.9 km/s, 21 ps, 3.6%; branch 1 at q = (0, 1/9, 0), ×2, 14 cm⁻¹, 2.2 km/s, 23 ps, 3.4%; branch 1 at q = (0, 0, 1/9), ×2, 13 cm⁻¹, 2.1 km/s, 25 ps, 3.3%; branch 3 at q = (0, 1/9, 1/9), ×4, 41 cm⁻¹, 4.5 km/s, 2.9 ps, 3.1%; branch 1 at q = (1/3, 1/9, 0), ×4, 26 cm⁻¹, 2.5 km/s, 6.5 ps, 2.9%; branch 1 at q = (1/3, 0, 1/9), ×4, 26 cm⁻¹, 2.5 km/s, 6.3 ps, 2.8%; branch 3 at q = (0, 1/9, 0), ×2, 29 cm⁻¹, 4.4 km/s, 4.3 ps, 2.6%. The modes nearest Γ also stand for the longer waves that the mesh misses, so their shares, and those of the lowest frequencies, depend on the mesh. The four-phonon rates are sampled at random, so the lifetime and share of a mode that is scattered mostly that way can be far off.", "It would be 54% higher without four-phonon scattering, the same with one isotope of each element, and the same by relaxation times. Tunnelling between modes gives 49% of it, or 0.38 W/(m K), which is left out of the shares of the heat above. Our own correction for the longest sound waves, which phono3py's mesh samples poorly, gives 9% of the conductivity. In grains of 100 nm, whose walls scatter every phonon, it is 0.73 W/(m K), or 94% as much. That includes 0.38 W/(m K) of tunnelling, which was calculated again with the walls' scattering added to the modes' widths. Of the heat in those grains, tunnelling aside, half is carried below 43 cm⁻¹ and nine tenths below 239, and the lowest three branches carry 69%. With tunnelling, the conductivity within such a grain is 0.71 W/(m K) along a, 0.75 along b and 0.73 along c. Tunnelling isn't calculated again for the mean values without four-phonon scattering and with one isotope of each element, but is held at 0.38 W/(m K).", "By the fitted force constants, the lowest optical mode at Γ is 54 cm⁻¹, with 77% of its kinetic energy on F (50% on F1 and 27% on F2) and 23% on K; and the lowest mode of the waves that double the cell, at the zone-boundary point q = (1, 0, 0), is 39 cm⁻¹, moving the atoms mostly along c, with 35% of its kinetic energy on F (20% on F2 and 16% on F1), 33% on Cu and 32% on K. Under 40 cm⁻¹ the fit can be off by tens of cm⁻¹, and can hide a weak instability. A mode can be low because its atoms are heavy, so these shares needn't show which atom is held most loosely.", "At 600 K its phonons are strongly damped. Heat then also shifts their frequencies, which is left out, and can change the value by a third or more.", "A separate calculation of its harmonic spectrum, by frozen waves, found no imaginary mode at its own wavevectors.", "The remaining notes are on the crystal's structure and ground state.", "The magnetic order is undecided, since the lowest states are too close to rank with confidence.", "Without a U, the gap in r²SCAN of a compound with moments on an open d shell can be several times too narrow."]}, "run_times": {"this_property": ["Drawing of randomly displaced supercells: 2 s on 4 vCPUs (AMD EPYC).", "r²SCAN single point, 104 runs (spin-polarised): from 8 s (42 atoms, 2×2×2 k-mesh) to 56 s (70 atoms, 18 k-points) on 16 vCPUs (AMD EPYC), summing to 41 min.", "PBEsol+U single point, 5 runs (14 atoms, spin-polarised): from 9 s (36 k-points, light settings) to 27 s (200 k-points) on 4 vCPUs (AMD EPYC), summing to 71 s.", "PBEsol+U search for the lowest filling of the orbitals, 2 runs (14 atoms, 3×3×3 k-mesh, spin-polarised, light settings): 7 to 53 s each on 4 vCPUs (AMD EPYC).", "PBEsol+U relaxation (14 atoms, 48 k-points, spin-polarised, 5 steps): 21 s on 4 vCPUs (AMD EPYC).", "PBEsol+U single point with band energies, 2 runs (14 atoms, 200 k-points, spin-polarised): 15 s (bands at 77 k-points) and 16 s (bands at 42 k-points) on 16 vCPUs (AMD EPYC).", "PBEsol+U DFPT permittivity and Born charges with their ground state (14 atoms, 48 k-points, further k-points of its own for the field's response, spin-polarised): 20 s on 16 vCPUs (AMD EPYC).", "phono3py and FourPhonon, phonon Boltzmann transport with three-phonon scattering and randomly sampled four-phonon processes, after a fit of force constants to given forces (14 atoms, 486 three-phonon q-points): 6.0 min on 16 vCPUs (Intel Xeon).", "Together these used 13 vCPU-hours."]}}